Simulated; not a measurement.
{"formula": "BaLaCuCoO5", "space_group": "P4mm", "property": "relaxed structure and formation energy", "method": {"name": "r²SCAN+U (U = 2.3 eV on Co)", "program": "dft", "known_error": "On oxides and halides with a U in our tests, it missed measured formation enthalpies by 0.03 eV per atom and volumes by 1% on average. Its competing phases and elements may have used any of our builds. Put on one zero, their energies agreed within 0.13 meV per atom in nine of ten, but about one magnetic run in fifty ended in another state."}, "notes": ["A learned potential took the relaxation's first steps, and DFT finished it. No distortion of lower symmetry was looked for, except any that an order of spins or orbitals brings, so the crystal may be unstable against one.", "The hull is built from a list of measured and predicted phases of these elements, in the same method. Most of those were relaxed by a learned potential and then loosely by DFT, which in a few left the potential's cell as it was.", "The energies of the metals with a U, and of O₂, F₂ and Cl₂, each have a shift that is fitted to measured formation enthalpies.", "A label such as O1 counts that element's sites, in the structure's order.", "Our list of phases has no other structure of this formula, so none was compared.", "r²SCAN binds monovalent Cu in oxides too weakly against divalent Cu and the metal, by about 0.1 eV for each Cu atom in our test against measurement. So it makes Cu₂O unstable against CuO and Cu, though the real one is stable.", "Its gap is called direct or indirect in the zone of the magnetic cell, which is twice as large as the crystal's primitive cell and folds its bands.", "r²SCAN+U can choose the wrong magnetic order, or give one to a crystal that really has none."], "caution": "Some of these results are doubtful; see the notes after them.", "values": {"formation_energy_eV_per_atom": -2.289, "energy_above_hull_meV_per_atom": 0, "band_gap_eV": 0.4, "gap_is_direct": false, "least_direct_gap_eV": 1.07, "density_g_per_cm3": 6.6, "volume_Å3_per_atom": 13.39, "magnetic_order": "antiferromagnetic", "kind_of_order_is_decided_in_this_method": true, "net_moment_μB_per_formula_unit": 0.0, "dimensions_of_bonding": 3, "is_polar": true, "nearest_neighbours_Å": {"Co–O": 1.77, "Cu–O": 1.98, "La–O": 2.49, "Ba–O": 2.8}, "neighbours": {"Ba": "12 O (4 at 2.80, 4 at 2.91 and 4 at 3.17 Å) [BaO₁₂ cuboctahedron]", "La": "8 O (4 at 2.49 and 4 at 2.54 Å) [LaO₈ cube]", "Cu": "5 O (4 at 1.98 and 1 at 2.20 Å) [CuO₅ square pyramid]", "Co": "5 O (1 at 1.77 and 4 at 2.03 Å) [CoO₅ square pyramid]", "O1": "1 Co at 1.77 Å, 1 Cu at 2.20 Å (Co–O–Cu 180°) and 4 Ba at 2.80 Å", "O2": "2 Cu at 1.98 Å (170° apart), 2 La at 2.54 Å and 2 Ba at 2.91 Å", "O3": "2 Co at 2.03 Å (153° apart), 2 La at 2.49 Å and 2 Ba at 3.17 Å"}, "shortest_distances_of_other_pairs_Å": {"La–Cu": 3.31, "Ba–Cu": 3.42, "La–Co": 3.43, "Ba–Co": 3.44, "Ba–La": 3.75, "Cu–Co": 3.77, "Ba–Ba": 3.94, "La–La": 3.94, "Cu–Cu": 3.94, "Co–Co": 3.94}, "lowest_mixture_of_other_formulas": [{"formula": "BaLaCoO4", "space_group": "P2_12_12_1", "share_of_atoms": 0.419, "formation_energy_eV_per_atom": -2.69, "structure_is_by_analogy": true}, {"formula": "Ba2LaCu4O8", "space_group": "Cmmm", "share_of_atoms": 0.321, "formation_energy_eV_per_atom": -1.953, "structure_is_by_analogy": true}, {"formula": "Co3O4", "space_group": "Fd-3m", "share_of_atoms": 0.12, "formation_energy_eV_per_atom": -1.309, "structure_is_from": "the Materials Project"}, {"formula": "La2CuO4", "space_group": "I4/mmm", "share_of_atoms": 0.09, "formation_energy_eV_per_atom": -2.959, "structure_is_from": "the Materials Project"}, {"formula": "Ba2LaCu3O6", "space_group": "P4/mmm", "share_of_atoms": 0.051, "formation_energy_eV_per_atom": -2.175, "structure_is_from": "the Materials Project"}], "energy_above_that_mixture_meV_per_atom": -2}, "structure": {"cell": {"a": 3.944, "c": 7.744}, "sites": [["Ba", "1a", 0, 0, 0], ["La", "1a", 0, 0, 0.4837], ["Cu", "1b", 0.5, 0.5, 0.2546], ["Co", "1b", 0.5, 0.5, 0.741], ["O", "1b", 0.5, 0.5, 0.9701], ["O", "2c", 0.5, 0, 0.2761], ["O", "2c", 0.5, 0, 0.6791]], "relaxed_in": "r²SCAN+U (U = 2.3 eV on Co)", "before_relaxation": {"source": "a calculated one from the Open Quantum Materials Database", "space_group": "P4mm", "cell": {"a": 3.943, "c": 7.719}, "sites": [["Ba", "1a", 0, 0, 0], ["La", "1a", 0, 0, 0.4804], ["Cu", "1b", 0.5, 0.5, 0.2555], ["Co", "1b", 0.5, 0.5, 0.7363], ["O", "1b", 0.5, 0.5, 0.9657], ["O", "2c", 0.5, 0, 0.2744], ["O", "2c", 0.5, 0, 0.6751]]}}, "notes_on_the_results": {"notes": ["Through its 12 O, Ba shares faces with 4 Ba, 2 La, 4 Cu and 4 Co, and corners with 4 Ba and 8 La. Through its 8 O, La shares faces with 2 Ba, edges with 4 La, 4 Cu and 4 Co, and corners with 8 Ba. Through its 5 O, Cu shares faces with 4 Ba, edges with 4 La, and corners with 4 Cu (Cu–O–Cu 170°) and 1 Co. Through its 5 O, Co shares faces with 4 Ba, edges with 4 La, and corners with 1 Cu and 4 Co (Co–O–Co 153°).", "The formation energy is relative to bcc Ba, double hcp La, fcc Cu, Co's fitted energy and O₂'s fitted energy.", "Occupations of the d shells' natural orbitals, out of 1 for each spin, with U = 2.3 eV on Co: Co, majority 1.00 × 3, 0.98 × 2 and minority 1.00, 0.41, 0.23, 0.22 × 2.", "The electrons with a U may settle in several states, and this is the lowest that a search found in this cell.", "The crystal has moments on Cu, which has no U, and in our tests on such compounds the gap in r²SCAN+U was typically a third of HSE06's."]}, "run_times": {"relaxation_and_ground_state": ["The learned potential PET-OMat, first guess at the structure, which DFT may not use (9 atoms): 11 s on 4 vCPUs (Intel Xeon).", "r²SCAN+U single point, 18 runs: from 16 s (9 atoms, 64 k-points, spin-polarised) to 60 s (9 atoms, 810 k-points, spin-polarised) on 4 vCPUs (AMD EPYC), summing to 9.4 min.", "r²SCAN+U single point, 4 runs (18 atoms, spin-polarised, light settings): from 15 s (108 k-points) to 19 s (144 k-points) on 16 vCPUs (AMD EPYC), summing to 68 s.", "r²SCAN+U search for the lowest filling of the orbitals, 2 runs (spin-polarised, light settings): 18 s (18 atoms, 9 k-points) and 39 s (9 atoms, 18 k-points) on 4 vCPUs (AMD EPYC).", "r²SCAN+U relaxation, 2 runs (spin-polarised): 19 s (18 atoms, 72 k-points, 6 steps) and 28 s (9 atoms, 294 k-points, 7 steps) on 16 vCPUs (AMD EPYC).", "r²SCAN+U relaxation (9 atoms, 294 k-points, 6 steps): 43 s on 4 vCPUs (AMD EPYC).", "r²SCAN+U single point (36 atoms, 54 k-points, spin-polarised, light settings): 96 s on 16 vCPUs (AMD EPYC).", "r²SCAN+U single point with band energies, 2 runs (18 atoms, 147 k-points, spin-polarised): 24 s (bands at 46 k-points) and 31 s (bands at 62 k-points) on 16 vCPUs (AMD EPYC).", "Together these used 1.9 vCPU-hours."]}}